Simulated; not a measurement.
{"formula": "K4O(NO2)2", "space_group": "Ccce", "property": "Bader charges", "method": {"name": "r²SCAN, with Bader's analysis of the density", "program": "our DFT code", "known_error": "In our tests on over 100 crystals, our DFT code's and VASP's mean charges of an element differed by 0.01 e in the median, and by about 0.3 e at most, in perchlorates, where our DFT code's match a calculation with all the electrons."}, "notes": ["Sites are numbered by element in the order of the structure's list, and are given only where an element's atoms differ by 0.05 e or more.", "A Bader charge is not an oxidation state: in a salt it's usually smaller, and in an alloy it also counts how the atoms share the space.", "Our own script averages the atoms' charges, and gives any maximum of the density on a bond between two like atoms of a non-metal or metalloid to those atoms."], "caution": "The crystal's structure or ground state is in some doubt; see the notes after the results.", "values": {"mean_charges_e": {"K": 0.83, "N": 0.44, "O": -0.84}, "charges_of_unlike_sites_e": {"O1": -1.51, "O2": -0.67}, "mean_basin_volumes_Å3": {"K": 21.0, "N": 12.6, "O": 18.5}}, "structure": {"origin_choice": 2, "cell": {"a": 7.29, "b": 15.813, "c": 7.215}, "sites": [["K", "8c", 0.25, 0.75, 0], ["K", "8f", 0, 0.0859, 0.25], ["N", "8f", 0, 0.6298, 0.25], ["O", "4a", 0, 0.25, 0.25], ["O", "16i", 0.1046, 0.0874, 0.6469]], "relaxed_in": "r²SCAN", "starting_structure": "a calculated one from the Materials Project"}, "ground_state": {"method": "r²SCAN", "program": "our DFT code", "energy_above_hull_meV_per_atom": 42, "magnetic_order": "none"}, "notes_on_the_results": {"notes": ["The basins leave out 3% of the cell, where the density is under 0.001 electrons per bohr³.", "The remaining notes are on the crystal's structure and ground state.", "Learned potentials relaxed some other structures of this formula and put them higher, and DFT didn't calculate them, so one may still be lower.", "In r²SCAN, a gap as narrow as this crystal's is often half the real one, or less."]}, "run_times": {"this_property": ["Our DFT code, r²SCAN single point with Bader charges (22 atoms, 90 k-points): 71 s on 4 vCPUs (Intel Xeon)."]}}